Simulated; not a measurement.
{"step": "Al(CH2CHCH2)* → Al* + CH2CHCH2*", "face": "NiAl(110)", "about": "Part of a network of reactions for the thermal atomic layer deposition of NiAl on itself. The slab was cut from the crystal at rev-vdW-DF2's lattice (a = 2.881 Å), and is 6.2 Å thick, with its lowest 50% of atoms held and Al and Ni outermost. In rev-vdW-DF2 it had the lowest surface energy of 8 endings of 5 low-index faces that aren't polar, each in its smallest cell, at chemical potentials midway between those of the film's equilibria with its two neighbouring solids. In rev-vdW-DF2's tests of this slab with Cl, CO and an adatom, a finer k-mesh than the energies' moved an energy of adsorption by up to 0.02 eV (1.2%), a wider cell (where the site was the same) by 0.01 eV (1.1%), and more held layers by 0.04 eV (2.9%), where the percentages are of those energies' mean size.", "method": "Plane-wave PAW DFT in our DFT code. rev-vdW-DF2 made the structures and vibrations, from starts that learned potentials proposed, and r²SCAN+rVV10, optB88-vdW and RPBE are single points on those structures. optB88-vdW is close kin to rev-vdW-DF2, so their agreement shows little, and RPBE has no dispersion, so it binds large fragments too weakly. A star marks what is adsorbed. Each fragment is alone in its cell on a clean face, where a film that grows is crowded and rough. Energies are electronic, with no zero-point energy unless they say so. The slab is Al32Ni32, with its lowest 32 atoms held, in a cell of 0.94 nm² by 25 Å, with a dipole correction. Its k-mesh is 2×2 shifted for structures and 3×3 for energies, which are extrapolated from a Gaussian smearing of 0.2 eV. Each energy had a search for lower electronic states. rev-vdW-DF2's also tested for a magnet, and the other methods have spin only where it found one. Wavenumbers are with the slab held still, so by the reduced mass the stretch of a bond to one of its atoms is too low, by up to about half where that atom is much the lighter. Reactants and products are each at their lowest found, and apart, from runs that aren't among those timed here. Atoms count as bonded within 1.22 times the sum of their covalent radii plus 0.1 Å, and hollows of different stacking aren't told apart.", "search": "The learned potential PET-MAD began 32 scans, and refined the lowest, which it also tried at 24 other places. Another learned potential climbed from 32 copies of the lowest tops. DFT tried 4 of the lowest paths, and a lower one may exist. Moves between sites and conformers are taken to be faster than the step. One calculator jumped between all these structures, which is the likely cause of any warning on its trajectory's energy.", "known_errors": ["Against 15 barriers of small molecules on Ru, Rh, Ir and NiAl, derived from measurements (three are those of functionals that match molecular beams, one of them RPBE), the mean absolute error was 0.41 eV (46% of the mean size) in rev-vdW-DF2, 0.50 (55%) in r²SCAN+rVV10, 0.35 (39%) in optB88-vdW and 0.16 (18%) in RPBE. On average rev-vdW-DF2 put the 7 from the gas 0.56 eV (77%) too low, the 5 splittings on the surface 0.29 eV (31%) too low and the 3 recombinations 0.28 eV (22%) too high. In rev-vdW-DF2, 29 differences between them of over 0.2 eV (0.87 on average) were 58% off, and 86% had the right sign. So rev-vdW-DF2 missed our pass mark (0.2 eV and 25%, with differences under 50% off and 85% right in sign). RPBE met it. Trends between faces are barely tested. No measured case had a halogen, a precursor or a large ligand, or was on Mo or a silicide.", "In all 26 whole reactions that were checked against tabulated enthalpies (of metal halides, carbonyls and RuO₄), all four methods put the way from the gaseous precursor to the film too far uphill, by a mean 1.6 to 1.9 eV a molecule (47% to 57% of the mean size). Their spread doesn't show this error, and how it's shared among the steps is unknown.", "A random 162 steps were searched again on PET-MAD alone, about three times as hard and from another seed. In rev-vdW-DF2 its top was over 0.1 eV lower (about 14% of a typical barrier) in 24, and that much higher in 11. Only 10 of the lower ones were converged saddles that lead to the products, and those were at most 0.5 eV lower.", "As a test of the program alone, VASP made r²SCAN+rVV10 single points on the same structures for 1099 steps of smaller fragments without spin. Its barriers differed from our DFT code's by a mean 0.004 eV (0.6% of their mean size), and by at most 0.03."], "outcome": "The top is a saddle that was converged on DFT's forces, with a negative curvature along its mode. DFT relaxations from its two sides gave the structures before and after it. Those could stop at 0.05 eV/Å, so either may be a shelf and no true minimum. The Al–C distance is already 2.84 Å in the minimum before this saddle, which is past what counts as a bond. DFT also followed that first stretch, and its top lies 0.07 eV lower in rev-vdW-DF2, though that is no converged saddle.", "top_above_the_reactants_eV": {"rev-vdW-DF2": 1.14, "r²SCAN+rVV10": 1.25, "optB88-vdW": 1.22, "RPBE": 1.67, "range": "0.53 eV, 40% of their mean size (0.11 eV without RPBE)"}, "reaction_energy_eV": {"rev-vdW-DF2": 0.75, "r²SCAN+rVV10": 0.86, "optB88-vdW": 0.81, "RPBE": 1.18, "range": "0.43 eV, 48% of their mean size (0.11 eV without RPBE)", "signs": "agree"}, "rates": {"about": "By transition-state theory, at kT/h over the highest in free energy of the top and the two sides, with no tunnelling, diffusion or count of equivalent paths. Where two fragments meet, a constant is per site, and is to be multiplied by both coverages. The adsorbate's atoms vibrate harmonically on a rigid slab, with imaginary modes and those under 50 cm⁻¹ raised to that, which understates the entropy of what is loosely bound.", "°C": [200, 300, 400], "forward": {"rev-vdW-DF2_zero_point_change_to_the_top_eV": -0.05, "rev-vdW-DF2_prefactor_over_the_top_at_300_°C_per_s": "3.7e+11", "log10_rate_constant_per_s": {"rev-vdW-DF2": [0.0, 2.0, 3.5], "r²SCAN+rVV10": [-1.2, 1.0, 2.6], "optB88-vdW": [-0.9, 1.3, 2.8], "RPBE": [-5.7, -2.7, -0.6], "range": [5.7, 4.7, 4.1], "range_without_RPBE": [1.2, 1.0, 0.9]}}, "backward": {"rev-vdW-DF2_zero_point_change_to_the_top_eV": -0.04, "rev-vdW-DF2_prefactor_over_the_top_at_300_°C_per_s": "3.2e+12", "log10_rate_constant_per_s": {"rev-vdW-DF2": [8.8, 9.4, 9.9], "r²SCAN+rVV10": [8.7, 9.3, 9.8], "optB88-vdW": [8.5, 9.2, 9.7], "RPBE": [7.5, 8.4, 9.0], "range": [1.3, 1.0, 0.9], "range_without_RPBE": [0.3, 0.2, 0.2]}}}, "in_rev-vdW-DF2": {"apart": {"Al(CH2CHCH2)*": "Al to 2 Al and 2 Ni", "Al*": "Al to 2 Al and 2 Ni", "CH2CHCH2*": "C to 1 Ni (×2); C to 1 Al"}, "along_the_path": {"before": {"eV_against_the_top_on_the_structures_mesh": -0.07, "parting_Al1–C7_Å": 2.84, "bonded": "Al to 2 Al and 2 Ni; C to 1 Ni (×2); C to 1 Al"}, "top": {"eV_against_the_top_on_the_structures_mesh": 0.0, "parting_Al1–C7_Å": 3.17, "bonded": "Al to 2 Al and 2 Ni; C to 1 Ni (×2); C to 1 Al"}, "after": {"eV_against_the_top_on_the_structures_mesh": -0.23, "parting_Al1–C7_Å": 4.1, "bonded": "Al to 2 Al and 2 Ni; C to 1 Ni (×3)"}}, "at_the_top": {"bonds_to_the_slab_Å": {"Al1–Ni(s)": [2.41, 2.41], "Al1–Al(s)": [2.77, 2.86], "C2–Ni(s)": [2.11], "C5–Ni(s)": [2.13], "C7–Al(s)": [2.11]}, "own_bonds_Å": {"C2–H3": 1.09, "C2–H4": 1.1, "C2–C5": 1.41, "C5–H6": 1.1, "C5–C7": 1.48, "C7–H8": 1.11, "C7–H9": 1.1}, "bader_charge_e": -0.09, "bader_charges_e": {"Al1": 0.69, "C2": -0.17, "H3": 0.04, "H4": 0.0, "C5": -0.1, "H6": 0.02, "C7": -0.55, "H8": -0.02, "H9": 0.01}, "work_function_eV": {"clean": 4.89, "with_it": 4.29}, "d_band_centre_of_the_bonded_atoms_when_clean_eV": -1.53, "largest_move_of_a_slab_atom_Å": 0.35, "wavenumbers_cm-1": "20 68 126 137 142 222 261 342 395 450 526 747 838 884 927 988 997 1125 1196 1341 1359 1453 2767 2934 2959 2994 3081", "structure_Å": "Al1 0.00 0.00 1.84; C2 -1.89 4.04 2.06; H3 -2.04 5.06 2.42; H4 -0.88 3.65 2.28; C5 -2.95 3.11 2.04; H6 -3.93 3.46 2.37; C7 -2.70 1.65 1.97; H8 -1.96 1.32 2.74; H9 -3.62 1.07 2.13; Al(s) -1.86 1.26 0.07; Al(s) 1.63 -1.13 -0.09; Ni(s) 0.70 1.24 -0.10; Ni(s) -0.92 -1.07 -0.12; Ni(s) -2.57 3.84 0.07"}}, "doubts": ["Some of these results are doubtful; see the notes after them."], "notes_on_the_results": {"doubts": ["On a rigid slab the saddle has no imaginary mode, so its lowest one is left out of the rates."]}, "run_times": ["a search for a fragment's poses with the learned potential PET-MAD (73 atoms): 492 s on 16 vCPUs (AMD EPYC).", "a search for a step's saddles with the learned potential PET-MAD (73 atoms): 925 s on 16 vCPUs (AMD EPYC).", "rev-vdW-DF2 search for a saddle and its ends in our DFT code, with the learned potential PET-MAD choosing the steps, 3 runs (73 atoms): 275 to 943 s each on 16 vCPUs (AMD EPYC).", "rev-vdW-DF2 relaxation of a slab in our DFT code (64 atoms): 23 s on 16 vCPUs (AMD EPYC).", "rev-vdW-DF2 single point on a slab in our DFT code, with a search for lower electronic states, 3 runs (64 to 73 atoms): 12 to 211 s each on 16 vCPUs (AMD EPYC).", "r²SCAN+rVV10 single point on a slab in our DFT code, with a search for lower electronic states, 2 runs (64 to 73 atoms): 68 to 149 s each on 16 vCPUs (AMD EPYC).", "optB88-vdW single point on a slab in our DFT code, with a search for lower electronic states, 2 runs (64 to 73 atoms): 25 to 47 s each on 16 vCPUs (AMD EPYC).", "RPBE single point on a slab in our DFT code, with a search for lower electronic states, 2 runs (64 to 73 atoms): 17 to 35 s each on 16 vCPUs (AMD EPYC).", "searches for saddles and their ends with a learned potential, and not DFT (73 atoms): 25 s on one shared H100.", "rev-vdW-DF2 force constants of an adsorbate by finite differences in our DFT code, 2 runs (73 atoms): 333 to 398 s each on 16 vCPUs (AMD EPYC)."]}